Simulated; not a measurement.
{"formula": "CaY2O4", "space_group": "Cmcm", "property": "point defect", "of": {"defect": "Ca on Y's site"}, "method": {"name": "HSE06 supercell at one k-point, with the atoms held where r²SCAN left them after a search in PBEsol, and corrected for its size", "program": "VASP 6.6.1, with our DFT code for the band gap and the permittivities, and pydefect 0.10.1 for the correction", "known_error": "This sort of defect wasn't checked systematically, but donors' levels deeper than 0.1 eV were 0.3 eV from measured ones on average, and anion vacancies' 0.5 eV; it binds localised holes less deeply than our study in r²SCAN, by up to 2 eV in the widest gaps."}, "notes": ["Charges from +3 to −1 were calculated, in a supercell of 70 atoms whose images lie 9.9 Å apart. There, at one mean-value k-point, away from Γ, VASP relaxed 15 defect structures with PBEsol, and then, with r²SCAN, the best at each charge that the defect held. A relaxation stops, often at its first step in the second functional, once it is predicted to gain under 4 meV more in the first or 8 meV in the second, and that gain is counted. One that runs out of steps may have up to 50 meV left. The size correction (after Kumagai and Oba) uses a static permittivity of 17 to 45 by axis.", "This Ca has no valence electron left to give once the defect's charge is −1, so at +1 the further holes are on the host's atoms. Only the nearest neighbours are listed, so longer bonds may be left out.", "The remaining notes are on the crystal's structure and ground state.", "The gap in r²SCAN is typically 20 to 30% too narrow, by our tests."], "caution": "Some of these results are doubtful; see the notes after them.", "structure": {"cell": {"a": 3.299, "b": 10.991, "c": 10.884}, "sites": [["Ca", "4c", 0, 0.1122, 0.25], ["Y", "8f", 0, 0.3677, 0.0745], ["O", "4a", 0, 0, 0], ["O", "4c", 0, 0.4673, 0.25], ["O", "8f", 0, 0.2673, 0.6133]], "relaxed_in": "r²SCAN", "starting_structure": "a calculated one from the Materials Project"}, "values": {"host_band_gap_eV": 4.72, "stable_charges": [1, 0, -1], "further_charges_may_be_stable": true, "transition_levels": [{"charges": "+1/0", "above_valence_band_eV": 0.33, "below_conduction_band_eV": 4.39}, {"charges": "0/-1", "above_valence_band_eV": 0.6, "below_conduction_band_eV": 4.12}]}, "ground_state": {"method": "r²SCAN", "program": "our DFT code", "energy_above_hull_meV_per_atom": 74, "magnetic_order": "none"}, "notes_on_the_results": {"notes": ["VASP then ran HSE06 on three of the defect's structures and on the perfect cell, with the atoms held. Those are the states that were stable in r²SCAN or might become so, and the hybrid hasn't tested any other charge. The valence-band top is the perfect cell's highest level, moved by r²SCAN's step from its k-point to the true top, and the gap of 4.7 eV is HSE06's by our DFT code.", "As the Fermi level rises through the gap, the defect's charge goes from +1 to 0, then −1. (+1/0) lies 0.33 eV above the valence-band top and 4.39 eV below the conduction-band bottom. (0/−1) lies 0.60 eV above the valence-band top and 4.12 eV below the conduction-band bottom.", "Counting from the valence-band top, the study from r²SCAN's energies, in the same gap, has (0/−1) at 0.97 eV. That study's energy at a charge of 0 isn't plain r²SCAN's, whose self-interaction tends to spread a carrier. The trapped hole's energy is taken from its orbital, as calculated in the same structure without that carrier.", "At a charge of −1, it has 6 O at 2.26 to 2.42 Å, where Y had 6 O at 2.20 to 2.34 Å. At a charge of 0, with one unpaired electron and 64% of the atoms' spin on one O, it has 6 O at 2.21 to 2.63 Å, where Y had 6 O at 2.20 to 2.34 Å. At a charge of +1, it has 6 O at 2.20 to 2.41 Å, where Y had 6 O at 2.20 to 2.34 Å, and lies 0.4 Å off the site, and one O atom has moved 1.5 Å off its site, and two O have formed a bond of 1.52 Å.", "At a charge of +1, HSE06 leaves a force of 0.9 eV/Å, net of any in the perfect cell, on an atom, so that state might gain up to some tenths of an eV by relaxing. With self-interaction taken out, the study in r²SCAN traps a hole 0.97 eV from the valence-band top, at a charge of 0. Methods can differ by half an eV or more on such a carrier, even on one structure.", "No starting structure put a second hole into the first one's distortion, so a state with two may lie lower than any here, which would deepen its level or add one.", "In the study in r²SCAN, the last hole at a charge of +1 is bound hardly more deeply, if at all, than one that traps itself in the perfect crystal, which gains 0.55 eV with its self-interaction avoided. So it may belong or pass to the host, and that charge may not be stable. HSE06 often makes so wide a gap too narrow, by a few tenths of an eV or, in the widest, by over 2 eV, so levels may lie further from one edge or both than is given, and one just inside the true gap may be missed.", "The remaining notes are on the crystal's structure and ground state.", "Another structure of this formula, one from the Materials Project in space group Fd-3m, lies 17 meV per atom below the crystal."]}, "run_times": {"this_property": ["Our DFT code, r²SCAN single point (14 atoms, 81 k-points): 7 s on 4 vCPUs (AMD EPYC).", "Our DFT code, HSE06 single point (14 atoms, 24 k-points): 10 s on 16 vCPUs (AMD EPYC).", "Our DFT code, r²SCAN single point with band energies (14 atoms, 96 k-points, bands at 4 k-points): 7 s on 4 vCPUs (AMD EPYC).", "Our DFT code, r²SCAN DFPT Γ-point phonons, permittivity and Born charges with their ground state (14 atoms, 81 k-points, further k-points of its own for the field's response): 35 s on 16 vCPUs (AMD EPYC).", "pydefect, finite-size charge corrections, 25 runs: 2 to 4 s each on 4 vCPUs, summing to 64 s.", "Its runs, timed or not, include those on the perfect crystal, and the semilocal search for the defect's structures."]}}